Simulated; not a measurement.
{"subject": "A step of wet etching: the Hf–O bond of Hf(OH)₃–OTi(OH)₃, attacked in water by water, with 3 further water molecules", "context": "The cluster is a free molecule that stands for one site of doped or mixed HfO₂, with no lattice to hold it. A metal starts with at most four neighbours here, fewer than it has in many solids, and so may react far more easily than its film. Its levels include its uptake of water, which is taken to be fast, so they aren't like for like with a nonmetal's. It can take up only the case's own few waters, which it shares with any second metal, so it may still have too few. The etchant is met in rinses and every aqueous bath. Clusters and etchants are crossed systematically, so this needn't be a workable etch, and one step's rate isn't a film's etch rate.", "cluster_smiles": "[OH][Ti]([OH])([OH])[O:2][Hf:1]([OH])([OH])[OH]", "etchant_smiles": "[OH2:3]", "numbered_atoms": "1 is the centre, 2 leaves it, and 3 or an atom like it attacks. Protons on N, O, S and halogens are free to move, so the names are of the starting forms.", "total_charge": 0, "method": {"search": "A learned potential (OrbMol-v2), with a correction for the solvent that we fitted to DFT, searched at random for the complexes, intermediates and saddles, with protons passing directly or by way of the other molecules. It kept only paths on which the named etchant breaks the named bond, though a water may bind the centre too, and which leave the cluster's other bonds whole. So an attack by another of the molecules, on another bond or on a capping group may be faster. It also left out structures with a further bridge to a metal, which can be much lower. Most of that search ran on a quicker network that we taught to copy the potential, which then refined the lowest. A second search tried more of the waters on each metal, and other ways of sharing them and their protons, at the minima and saddles of the likelier paths, and a third did so again at those that then seemed to decide the barrier. DFT converged those that seemed clearly lower, and ωB97M-V chose among them. B3LYP-D4 binds each of a metal's ligands about 10 kJ/mol more weakly than ωB97M-V. That, and its liking for H₃O⁺, were then allowed for in choosing those forms, the paths and the side wells. All structures are closed shells, so no path by way of radicals, or of the solid's own electrons and holes, was searched.", "structures_and_vibrations": "B3LYP-D4 in PySCF, in a C-PCM continuum of water with SMD's radii (but at least 2 Å for metals), then converged the lowest candidates, followed each saddle downhill to both its ends by relaxations in short steps, and gave the vibrations, by differences of its forces. Its basis is def2-SVP on H to F, and def2-TZVP on heavier atoms without the main groups' f functions, with diffuse functions on N, chalcogens and halogens. Every structure, vibration and energy here is from DFT or beyond. ", "energies": "Final energies are single points by PySCF, in the def2-TZVPD basis with density fitting, in SMD's continuum of water at 25 °C, with SMD18's radii for Br and I and at least 2 Å for each metal. Elements past Kr have def2's scalar-relativistic core potentials, and there is no other relativity, no spin–orbit coupling and no counterpoise correction. The second continuum is C-PCM, with 1.2 times the van der Waals radii (1.32 Å for H, and at least 2.4 Å for metals) and no surface tensions. The values in a vacuum are on the same structures. There most ions with two or more negative charges don't bind their last electrons, which only the basis holds in. CCSD(T) is a composite estimate of its basis limit in a vacuum, with ωB97M-V's solvation energy added: Hartree–Fock in quadruple zeta, MP2's correlation extrapolated from triple and quadruple zeta (both by PySCF), and Psi4's DLPNO-CCSD(T) less its local MP2 in triple zeta, with its normal cut-offs, but for a tight one on pairs and looser ones on triples. The bases are jun-cc-pV(n+d)Z for H, B to F and Al to Cl, cc-pwCVnZ for the d block, and aug-cc-pwCVnZ less its highest diffuse shell for the heavier p block, with core potentials from Cu on. The d block's outer cores and the heavier p block's d shells are correlated, and other cores are frozen. On 14 small reactions of ours, the local approximation was 0.014 eV (0.6% of their mean size) from canonical CCSD(T) on average, and at most 0.04 eV (3%), and bound every complex a little too weakly.", "charges_and_bond_orders": "Charges, Wiberg's bond orders (both in intrinsic atomic orbitals) and frontier levels are ωB97M-V's in SMD. Atoms are numbered by their lines in that point's own structure, and angles are in degrees.", "free_energies": "A free energy adds to each method's energy the zero-point and thermal terms of a rigid rotor and harmonic oscillator, with Grimme's free-rotor entropy for soft modes, at 1 mol/L. Each state is the lowest arrangement that was found for it, with no symmetry number or entropy of conformers, so values are for one bond. Changes of conformer and of hydrogen bonds, the moves of protons away from an intermediate's centre or within the reactants' and products' complexes, and a metal's uptake of water are all taken to be fast.", "barriers_and_rates": "The barrier is the largest rise in free energy along the path, from the separate reactants, their complex, or any intermediate that is reached before that rise's top. B3LYP-D4, with estimated thermal terms, judges which minima off the path are so reached. But where such a minimum seemed deep enough to raise the barrier, and its way in lay within about 30 kJ/mol of that top, ωB97M-V at 25 °C settles it for all methods. Every method's barrier is along the path that is lowest by ωB97M-V, which needn't be its own lowest. Rates are Eyring's, with no tunnelling or recrossing. The continuum is that of pure water at 25 °C at every temperature, which is a rough stand-in for a hot or concentrated bath, and its own entropy is counted in the energy. Bringing molecules together costs a gas's entropy here, so a barrier from the separate reactants probably grows too fast with temperature, by roughly 15 kJ/mol in 100 K, and these rates give no reliable activation energy."}, "known_errors": "These calculations missed their check against measurements, in every method. On 31 measured rates of molecules in water, ωB97M-V's barriers are 13 kJ/mol (17%) off on average, which is over a hundredfold in rate. It orders 49 of 53 clearly different pairs of molecules' rates rightly, but its differences are about as far off as the measured ones are large. Against 19 etch rates of Si, Ge and their compounds, each taken as one site's barrier, it's 27 kJ/mol (30%) off, and orders only 16 of 21 clear pairs rightly, so it doesn't predict selectivities. Its 22 activation energies are 30 kJ/mol (51%) too low on average. No molecule tested an oxidation, fluoride's attack on Si, or any bond of Si or Ge but Si–O, and nothing tested HfO₂, ZrO₂, a low-k film or any III–V compound but AlN. For metals, ωB97M-V's barriers are 15 kJ/mol (29%) too low on average for eight exchanges on dissolved Al and Ga. Against nine etch rates of metals' oxides they are 44 (54%) too low, and order only 8 of 14 clear pairs rightly. In our own tests, three new searches in place of the one, with an earlier and less thorough way of following them up, moved 102 barriers by 4 kJ/mol (6%) on average, 13 of them by over 10, and by at most 26. Converging and vibrating the structures again in a triple-zeta basis on every atom moved 21 smaller cases' barriers by 1.2 kJ/mol (1.4%) on average, and by at most 4. The forces leave out the grid's response. Adding it, on a finer grid, moved 34 structures' free energies by 0.3 kJ/mol on average (0.4% of a typical barrier), and by at most 3.", "separate_reactants": {"about": "The zero of every level is the cluster alone at 1 mol/L, and the etchant together with its waters at 13.8 mol/L, which is pure water's 55.3 shared among such clusters, each in the continuum. Its metal has taken up no more water there, so the other levels include any that it then binds.", "cluster": {"centre": "Hf6", "centre's_charge": 1.89, "centre's_neighbours": [{"atoms": "Hf6–O5", "group": "O(Ti), which leaves", "length_ang": 1.998, "bond_order": 0.81, "charge": -0.8, "hydrogen_bonds_accepted": 0}, {"atoms": "Hf6–O7", "group": "OH", "length_ang": 1.988, "bond_order": 0.88, "charge": -0.87, "hydrogen_bonds_accepted": 0, "angle_from_the_leaving_atom": 112}, {"atoms": "Hf6–O8", "group": "OH", "length_ang": 1.979, "bond_order": 0.9, "charge": -0.86, "hydrogen_bonds_accepted": 0, "angle_from_the_leaving_atom": 114}, {"atoms": "Hf6–O9", "group": "OH", "length_ang": 2.001, "bond_order": 0.81, "charge": -0.85, "hydrogen_bonds_accepted": 1, "angle_from_the_leaving_atom": 101}], "highest_filled_eV": -10.966, "lowest_empty_eV": 0.52}, "etchant_with_its_waters": {"molecules": "4 H₂O", "highest_filled_eV": -11.552}}, "mechanism": "hydrolysis, in which the metal's uptake of water isn't counted as a step of its own", "lowest_path_found": [{"point": "the reactants' complex", "molecules": "HfTiH₁₀O₉ + 2 H₂O", "free_energy_at_25_C_kJ_per_mol": {"ωB97M-V": -59.4, "PBE0-D3(BJ)": -48.5, "r²SCAN-D4": -59.3, "LC-ωPBE-D3(BJ)": -58.1, "ωB97M-V in C-PCM": -86.0}, "energy_without_thermal_terms_by_ωB97M-V_kJ_per_mol": -121.4, "centre": "Hf6", "centre's_charge": 1.7, "centre's_neighbours": [{"atoms": "Hf6–O5", "group": "O(Ti), which leaves", "length_ang": 2.094, "bond_order": 0.6, "charge": -0.76, "hydrogen_bonds_accepted": 0}, {"atoms": "Hf6–O7", "group": "OH", "length_ang": 2.013, "bond_order": 0.83, "charge": -0.88, "hydrogen_bonds_accepted": 0, "angle_from_the_leaving_atom": 163}, {"atoms": "Hf6–O8", "group": "OH", "length_ang": 2.015, "bond_order": 0.83, "charge": -0.88, "hydrogen_bonds_accepted": 0, "angle_from_the_leaving_atom": 97}, {"atoms": "Hf6–O9", "group": "OH₂", "length_ang": 2.329, "bond_order": 0.3, "charge": -0.71, "hydrogen_bonds_accepted": 0, "angle_from_the_leaving_atom": 82}, {"atoms": "Hf6–O10", "group": "OH₂", "length_ang": 2.298, "bond_order": 0.33, "charge": -0.72, "hydrogen_bonds_accepted": 0, "angle_from_the_leaving_atom": 82}, {"atoms": "Hf6–O11", "group": "OH", "length_ang": 2.048, "bond_order": 0.73, "charge": -0.85, "hydrogen_bonds_accepted": 1, "angle_from_the_leaving_atom": 91}]}, {"point": "saddle 1", "what": "Between the two ends of its descents, Hf6–O5 breaks.", "unstable_mode_per_cm": "102i", "that_mode_mostly_changes": ["O5–Hf6"], "free_energy_at_25_C_kJ_per_mol": {"ωB97M-V": 17.1, "PBE0-D3(BJ)": 18.5, "r²SCAN-D4": 8.0, "LC-ωPBE-D3(BJ)": 16.4, "ωB97M-V in C-PCM": 6.3}, "energy_without_thermal_terms_by_ωB97M-V_kJ_per_mol": -48.3, "centre": "Hf6", "centre's_charge": 1.8, "centre's_neighbours": [{"atoms": "Hf6–O5", "group": "OH(Ti), which leaves", "length_ang": 3.197, "bond_order": 0.07, "charge": -0.79, "hydrogen_bonds_accepted": 1}, {"atoms": "Hf6–O7", "group": "OH", "length_ang": 1.974, "bond_order": 0.94, "charge": -0.83, "hydrogen_bonds_accepted": 0, "angle_from_the_leaving_atom": 177}, {"atoms": "Hf6–O8", "group": "OH", "length_ang": 2.058, "bond_order": 0.7, "charge": -0.86, "hydrogen_bonds_accepted": 1, "angle_from_the_leaving_atom": 76}, {"atoms": "Hf6–O9", "group": "OH₂", "length_ang": 2.297, "bond_order": 0.34, "charge": -0.72, "hydrogen_bonds_accepted": 0, "angle_from_the_leaving_atom": 83}, {"atoms": "Hf6–O10", "group": "OH", "length_ang": 2.03, "bond_order": 0.77, "charge": -0.83, "hydrogen_bonds_accepted": 1, "angle_from_the_leaving_atom": 79}, {"atoms": "Hf6–O11", "group": "OH", "length_ang": 2.057, "bond_order": 0.69, "charge": -0.85, "hydrogen_bonds_accepted": 1, "angle_from_the_leaving_atom": 77}]}, {"point": "the products' complex", "molecules": "HfH₉O₆⁺ + TiH₃O₄⁻ + H₂O", "free_energy_at_25_C_kJ_per_mol": {"ωB97M-V": -25.1, "PBE0-D3(BJ)": -12.7, "r²SCAN-D4": -22.3, "LC-ωPBE-D3(BJ)": -25.6, "ωB97M-V in C-PCM": -36.6}, "energy_without_thermal_terms_by_ωB97M-V_kJ_per_mol": -96.2, "centre": "Hf6", "centre's_charge": 1.74, "centre's_neighbours": [{"atoms": "Hf6–O5", "group": "O(Ti), which leaves", "length_ang": 6.361, "bond_order": 0, "charge": -0.77, "hydrogen_bonds_accepted": 0}, {"atoms": "Hf6–O7", "group": "OH₂", "length_ang": 2.287, "bond_order": 0.34, "charge": -0.73, "hydrogen_bonds_accepted": 0}, {"atoms": "Hf6–O8", "group": "OH", "length_ang": 1.995, "bond_order": 0.89, "charge": -0.85, "hydrogen_bonds_accepted": 0}, {"atoms": "Hf6–O9", "group": "OH₂", "length_ang": 2.286, "bond_order": 0.34, "charge": -0.71, "hydrogen_bonds_accepted": 0}, {"atoms": "Hf6–O10", "group": "OH", "length_ang": 2.008, "bond_order": 0.84, "charge": -0.87, "hydrogen_bonds_accepted": 0}, {"atoms": "Hf6–O11", "group": "OH", "length_ang": 1.999, "bond_order": 0.86, "charge": -0.86, "hydrogen_bonds_accepted": 0}, {"atoms": "Hf6–O12", "group": "OH₂", "length_ang": 2.301, "bond_order": 0.34, "charge": -0.73, "hydrogen_bonds_accepted": 0}]}], "barrier": {"at_25_C_kJ_per_mol": {"ωB97M-V": 76.4, "PBE0-D3(BJ)": 66.9, "r²SCAN-D4": 67.3, "LC-ωPBE-D3(BJ)": 74.5, "ωB97M-V in C-PCM": 92.3}, "range_over_the_methods_kJ_per_mol": 25.4, "that_range_as_percent_of_ωB97M-V's_barrier": 33, "by_ωB97M-V_it_runs": "from the reactants' complex to saddle 1", "its_parts_by_ωB97M-V_kJ_per_mol": {"energy_in_a_vacuum": 69.1, "the_continuum": 4.1, "zero_point_energy": -1.4, "thermal_enthalpy": -4.9, "minus_T_times_entropy": 9.5}, "the_same_rise_by_the_structures'_B3LYP-D4_kJ_per_mol": 66.9}, "rates": [{"celsius": 25, "barrier_by_ωB97M-V_kJ_per_mol": 76.4, "log10_of_the_rate_per_second_in_pure_water": {"ωB97M-V": -0.6, "PBE0-D3(BJ)": 1.1, "r²SCAN-D4": 1.0, "LC-ωPBE-D3(BJ)": -0.3, "ωB97M-V in C-PCM": -3.4}}, {"celsius": 80, "barrier_by_ωB97M-V_kJ_per_mol": 78.3, "log10_of_the_rate_per_second_in_pure_water": {"ωB97M-V": 1.3, "PBE0-D3(BJ)": 2.7, "r²SCAN-D4": 2.6, "LC-ωPBE-D3(BJ)": 1.6, "ωB97M-V in C-PCM": -1.1}}, {"celsius": 160, "barrier_by_ωB97M-V_kJ_per_mol": 81.3, "log10_of_the_rate_per_second_in_pure_water": {"ωB97M-V": 3.1, "PBE0-D3(BJ)": 4.3, "r²SCAN-D4": 4.3, "LC-ωPBE-D3(BJ)": 3.4, "ωB97M-V in C-PCM": 1.2}}], "net_reaction": {"about": "That bond's reaction with the neutral reagent, between separate molecules in the continuum with no explicit water, each at 1 mol/L but for water, which is pure. Against eight measured equilibria, ωB97M-V's net reactions are 28 kJ/mol (109%) too favourable for the four in which HF replaces a borate's OH, and 6 (47%) off on average for the rest.", "smiles": "O + [OH][Ti]([OH])([OH])[O][Hf]([OH])([OH])[OH] >> [OH][Hf]([OH])([OH])[OH] + [OH][Ti]([OH])([OH])[OH]", "free_energy_at_25_C_kJ_per_mol": {"ωB97M-V": 13.5, "PBE0-D3(BJ)": 16.0, "r²SCAN-D4": 15.8, "LC-ωPBE-D3(BJ)": 14.1, "CCSD(T)": 25.1, "ωB97M-V in C-PCM": 9.1}, "energy_without_thermal_terms_by_ωB97M-V_kJ_per_mol": 45.4}, "starts_in_the_search": 11124, "series": ["Hf(OH)₃ bound to a metal through O, in which what changes is the group that leaves", "Hf(OH)₃–OTi(OH)₃ with each etchant"], "structures_ang": {"the separate cluster": ["O -1.868 -0.733 -0.829", "Ti -1.144 0.907 -1.167", "O -2.305 2.249 -0.706", "O -0.776 1.115 -2.953", "O 0.347 0.923 -0.173", "Hf 1.248 -0.377 1.048", "O 1.393 0.320 2.903", "O 3.083 -0.868 0.492", "O -0.031 -1.913 0.957", "H -1.356 -1.322 -0.225", "H -2.682 2.378 0.179", "H -0.194 0.531 -3.464", "H 0.647 0.546 3.477", "H 3.427 -0.907 -0.412", "H 0.211 -2.847 0.873"], "the reactants' complex": ["O 1.165 -0.325 -2.029", "Ti 0.685 -1.772 -0.899", "O -0.679 -2.720 -1.628", "O 2.119 -2.900 -0.617", "O 0.160 -0.951 0.545", "Hf -0.728 0.786 1.306", "O -1.193 2.711 1.663", "O -0.778 0.228 3.242", "O -0.351 1.555 -0.860", "O 1.474 1.406 1.527", "O -2.573 0.132 0.704", "O -3.133 -2.060 -0.728", "O 3.042 1.077 -0.587", "H 1.247 -0.431 -2.990", "H -1.615 -2.515 -1.347", "H 2.722 -2.814 0.137", "H -1.028 3.551 1.217", "H -0.711 -0.689 3.542", "H 0.017 2.448 -0.940", "H 1.628 2.304 1.858", "H 2.467 0.564 -1.205", "H -3.356 0.690 0.818", "H 0.214 0.962 -1.425", "H -3.740 -1.790 -1.433", "H -2.955 -1.228 -0.203", "H 3.806 0.505 -0.415", "H 2.094 1.278 0.748"], "saddle 1": ["O -0.471 1.287 -2.690", "Ti -1.120 -0.346 -2.234", "O 0.150 -1.618 -2.416", "O -2.593 -0.772 -3.239", "O -1.391 -0.220 -0.423", "Hf 1.520 0.437 0.723", "O 3.271 0.865 1.528", "O 0.266 1.567 1.901", "O 0.980 -1.204 2.237", "O 1.429 1.700 -0.863", "O 1.824 -1.256 -0.404", "O -1.207 -2.303 1.288", "O -2.087 2.084 0.757", "H 0.282 1.560 -2.088", "H 0.864 -1.541 -1.708", "H -3.427 -0.275 -3.243", "H 4.084 0.383 1.315", "H -0.007 1.261 2.777", "H 0.811 -0.912 3.147", "H 2.106 2.371 -1.034", "H -1.746 0.621 -0.018", "H 1.890 -2.123 0.022", "H 0.161 -1.715 1.947", "H -1.342 -1.584 0.617", "H -1.045 -3.107 0.771", "H -1.197 2.024 1.207", "H -2.006 2.815 0.125"], "the products' complex": ["O 1.083 2.937 -0.625", "Ti 1.091 2.216 1.119", "O -0.690 1.812 1.595", "O 1.998 0.520 1.087", "O 1.805 3.260 2.196", "Hf -0.729 -2.064 -0.191", "O -1.600 0.050 -0.170", "O 0.356 -3.738 -0.235", "O 0.253 -1.360 1.750", "O -1.484 -2.153 -2.049", "O -2.240 -2.720 0.942", "O 1.050 -0.878 -1.040", "O -0.194 1.221 -2.221", "H 1.458 3.798 -0.860", "H -1.141 2.114 2.397", "H 0.945 -0.643 1.643", "H -1.324 0.540 -0.981", "H 1.171 -3.978 -0.695", "H -0.355 -1.061 2.444", "H 0.276 1.972 -1.767", "H -2.139 -1.551 -2.427", "H -3.075 -2.292 1.172", "H 2.882 0.411 1.470", "H 1.568 -0.387 -0.348", "H 0.714 -0.169 -1.645", "H -1.346 0.659 0.582", "H -0.334 1.485 -3.142"]}, "run_times": ["search by a learned potential (OrbMol-v2) plus a model of solvation (27 atoms): 781 s on 32 vCPUs (AMD EPYC).", "convergence of saddles, with the descents to their ends, by B3LYP-D4 in C-PCM water, in PySCF, 3 runs (27 atoms): 599 to 1,357 s each on 16 vCPUs (AMD EPYC, Intel Xeon).", "relaxation of the lowest candidates by B3LYP-D4 in C-PCM water, in PySCF, 3 runs (27 atoms): 620 to 957 s each on 16 vCPUs (AMD EPYC, Intel Xeon).", "search by a learned potential (OrbMol-v2) plus a model of solvation, 5 runs (12 to 27 atoms): 147 to 894 s each on 16 vCPUs (AMD EPYC, Intel Xeon).", "vibrations by B3LYP-D4 in C-PCM water, in PySCF, 3 runs (27 atoms): 598 to 1,247 s each on 32 vCPUs (AMD EPYC, Intel Xeon).", "def2-TZVPD single points in PySCF, in four functionals in SMD water, and in ωB97M-V also in C-PCM and a vacuum, 6 runs (27 atoms): 704 to 952 s each on 8 vCPUs (AMD EPYC).", "relaxation of the lowest candidates by B3LYP-D4 in C-PCM water, in PySCF (15 atoms): 402 s on 8 vCPUs (AMD EPYC).", "vibrations by B3LYP-D4 in C-PCM water, in PySCF (15 atoms): 291 s on 16 vCPUs (AMD EPYC).", "relaxation of the lowest candidates by B3LYP-D4 in C-PCM water, in PySCF, 4 runs (3 to 12 atoms): 17 to 189 s each on 4 vCPUs (AMD EPYC).", "vibrations by B3LYP-D4 in C-PCM water, in PySCF, 4 runs (3 to 12 atoms): 7 to 235 s each on 4 vCPUs (AMD EPYC, Intel Xeon).", "search by a learned potential (OrbMol-v2) plus a model of solvation, 3 runs (3 to 9 atoms): 10 to 290 s each on 4 vCPUs (AMD EPYC, Intel Xeon).", "def2-TZVPD single points in PySCF, in four functionals in SMD water, and in ωB97M-V also in C-PCM and a vacuum, 5 runs (3 to 15 atoms): 18 to 502 s each on 4 vCPUs (AMD EPYC)."]}